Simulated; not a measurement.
{"formula": "Zr2FeGe", "space_group": "P2_1/m", "property": "plasma frequency and Fermi velocity", "method": {"name": "r²SCAN", "program": "The DFT code and BoltzTraP2 26.3.1", "known_error": "In our tests on 28 metals, its plasma frequencies missed the measured ones by 13% in the median and were mostly too high, most of all in the magnets Fe and FeSn, at 1.7 and 2.6 times the measured."}, "notes": ["BoltzTraP2 interpolated the bands from 384 irreducible k-points. The sums over the Fermi surface are at 300 K, without spin–orbit coupling. The plasma frequency is Drude's, unscreened. All electrons are taken to have one mean free path λ, which isn't calculated. Correlations that make electrons heavier are left out.", "These are the figures of the magnetic order that is given, and can change much with that order.", "The remaining notes are on the crystal's structure and ground state.", "r²SCAN puts the magnetic metals Cr, Fe and Co too low in energy beside many of their compounds, so one that has been made can seem unstable, most of all where that element is among its competing phases.", "r²SCAN can give a metal moments that are too large, or that the real one lacks, and can choose the wrong order."], "structure": {"cell": {"a": 5.481, "b": 3.973, "c": 7.102, "beta": 109.35}, "sites": [["Zr", "2e", 0.2052, 0.25, 0.4381], ["Zr", "2e", 0.2108, 0.25, 0.914], ["Fe", "2e", 0.6594, 0.25, 0.286], ["Ge", "2e", 0.6539, 0.25, 0.7896]], "relaxed_in": "r²SCAN", "starting_structure": "a guess, made by putting other elements into a known structure and scaling its cell"}, "values": {"plasma_frequency_eV": 1.87, "rms_fermi_velocity_1e5_m_per_s": 2.21, "resistivity_times_mean_free_path_1e-16_ohm_m2": 33.8, "lowest_plasma_frequency_eV": 1.46, "highest_plasma_frequency_eV": 2.28, "resistivity_times_mean_free_path_along_best_axis_1e-16_ohm_m2": 23.8, "resistivity_times_mean_free_path_along_worst_axis_1e-16_ohm_m2": 47.3}, "ground_state": {"method": "r²SCAN", "program": "dft", "energy_above_hull_meV_per_atom": 150, "magnetic_order": "antiferromagnetic"}, "notes_on_the_results": {"notes": ["The plasma frequency is 2.28 eV at 8° from c, 1.78 along b and 1.46 at 8° from the normal to the bc plane, with a root mean square of 1.87. On their own k-mesh, these sums have 0.50 states per eV and atom at the Fermi level.", "The resistivity times λ is 23.8 × 10⁻¹⁶ Ω m² at 6° from c, 39.1 along b and 47.3 at 6° from the normal to the bc plane, with a harmonic mean of 33.8."]}, "run_times": {"this_property": ["r²SCAN single point with band energies, 3 runs (8 atoms, 616 k-points, spin-polarised): from 39 s (bands at 144 k-points) to 61 s (bands at 320 k-points) on 16 vCPUs (AMD EPYC), summing to 2.4 min.", "BoltzTraP2, band interpolation and Boltzmann transport, 2 runs (8 atoms, 12 bands): 4 s (384 irreducible k-points) and 5 s (144 irreducible k-points) on 4 vCPUs (AMD EPYC).", "Together these used 39 vCPU-minutes."]}}